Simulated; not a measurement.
{"series": "the passivants of one Se vacancy (at Se7, a vacancy of Se) in a stack of amorphous HfO₂ on monolayer WSe₂, by the passivant", "what_changes": "the passivant", "about": "These values are gathered from the members' own records, and the series may have further members that aren't given here. A pair of members is compared in the methods that have both. The methods disagree on it if two put it in opposite orders, each by more than any stated margin, and it's otherwise too close to tell if one is within that margin. Signs are counted likewise. A percentage is null where the mean size is within the margin. Agreement between methods doesn't show that they're right.", "quantities": [{"quantity": "the binding energy against the free atoms or radicals, in eV, with the Fermi level at mid-gap in monolayer WSe₂", "methods_and_checks": ["Plane-wave PAW DFT, with waves that fade out about a cutoff of 510 eV and end at 561, the one k-point (¼, ¼, ¼) and 0.01 eV of Gaussian smearing. The meta-GGA r²SCAN and the screened hybrid HSE06 each relaxed all the atoms, at a fixed lattice. In this stack r²SCAN has rVV10 and HSE06 has D3(BJ), and the others have no dispersion. In the model that corrects for periodic images, the sheet has its bulk crystal's permittivities over one layer's spacing, and a further 0.6 Å of vacuum, with smoothed edges, parts it from the insulator on each side. That width was fitted to the far atoms' potentials in 58 charged states of such stacks with glasses, and in five with h-BN. The learned potential PET-MAD proposed the forms. Each defect is in its lowest held charge, and a group such as OH is whole unless a note says otherwise. A layer's band edges are calculated apart, in the same functional on a k-mesh, and lined up by the potential at its inner atoms. They are the bulk material's, and lack a thin layer's confinement, though a monolayer's are those of the lone sheet. A crystal's have r²SCAN's shift from spin–orbit coupling, which nothing else has, and a glass's lie in the tails of its bands. Against 10 measured activation energies of H₂'s reaction with dangling bonds and of the H's loss, with zero-point terms, HSE06 was 0.35 eV off on average (16% of their size). That missed our marks, but beat predicting no change between like cases. The others' mean misses were: HISS 0.36 eV (17%), r²SCAN 0.39 eV (18%). At the Si and Ge of a channel, its barriers counted from H₂ in the gas were on average 0.33 eV too low (21%), and its energies to free an H atom 0.48 eV too high (18%). Some of the measured barriers count from H₂ dissolved in the oxide, which could move that first error by 0.1 eV (6%) either way. Those are all in Si, SiGe, SiC or SiO₂, and no other material's, passivant's or step's energy was checked. r²SCAN's anharmonic X–H stretches were on average 2.6% from 12 measured ones, some of them on free surfaces. That failed our check, as it did no better between like cases than predicting no change. Against 10 measured levels of dangling bonds at Si and SiC under SiO₂, HSE06 was 0.58 eV off on average (28% of the gap). That failed our check, as it did no better between like cases than predicting no change. On Si its +1/0 levels were on average 0.31 eV too low (28%), and its 0/−1 levels 0.13 eV too high (12%). On SiC those of a C adatom over a second-layer C, which may not be the measured centre, were 2.01 eV too high (62%). Against 46 measured levels of main-group defects in bulk crystals, placed in the middle of such stacks' channels, HSE06 gave a value for 43, and was 0.13 eV off on average (7% of the gap). That missed our marks, but beat predicting no change between like cases. Against 24 measured levels of transition metals placed likewise, HSE06 was 0.18 eV off on average (13% of the gap). That passed our check. Against 9 measured levels in insulators, which are less surely assigned, HSE06 gave a value for 7, and was 0.54 eV off on average (8% of the insulator's calculated gap), mostly too low. That missed our marks, but beat predicting no change between like cases. Against 36 measured valence offsets at insulators, HSE06 was 0.73 eV off on average (36% of their size), mostly too low. That missed our marks, but beat predicting no change between like cases. HSE06's isotropic hyperfine couplings were a median of 22% from 9 measured ones. That missed our marks, but beat predicting no change between like cases."], "members": [{"member": "2 F", "HSE06": 9.32, "HISS": 9.16, "r²SCAN": 9.96}, {"member": "2 H", "HSE06": 5.34, "HISS": 5.12, "r²SCAN": 5.23}, {"member": "Cl", "note": "At mid-gap HSE06 has the charge 0 when bare, and +1 with the passivant.", "HSE06": 3.9, "HISS": 3.25, "r²SCAN": 3.65}, {"member": "F", "note": "At mid-gap HSE06 has the charge 0 when bare, and −1 with the passivant. With the passivant: In HSE06 these atoms have left their sites in the clean stack, by up to 1.6 Å: in charge −1, −2 and −3, F211. The energies and levels of such a charge include that rearrangement.", "HSE06": 5.25, "HISS": 5.15, "r²SCAN": 5.57}, {"member": "H", "note": "In HSE06's charge +1 the passivant has left the vacancy's neighbours, and bonds only to O150. That charge's energies and levels are those of the open vacancy with the passivant beside it. With the passivant: In HSE06 these atoms have left their sites in the clean stack, by up to 1.6 Å: in charge −3, H211. The energies and levels of such a charge include that rearrangement. With the passivant: In charge +1 the atoms ended in different forms in HSE06 and r²SCAN, so part of their difference is one of structure.", "HSE06": 2.7, "HISS": 2.68, "r²SCAN": 2.62}, {"member": "N", "note": "At mid-gap HSE06 has the charge 0 when bare, and −1 with the passivant.", "HSE06": 7.16, "HISS": 6.76, "r²SCAN": 7.12}, {"member": "NH", "note": "In HSE06's charge +2 the group has come apart, as H212 has left it. In HSE06's charge +1 the group has come apart, as H212 has left it. In HSE06's charge −2 the group has come apart, as H212 has left it.", "HSE06": 6.72, "HISS": 6.34, "r²SCAN": 6.59}, {"member": "O", "HSE06": 7.22, "HISS": 7.01, "r²SCAN": 7.5}], "agreement": {"margin": 0.05, "all methods": {"on_each_member's_sign": {"agree": 8, "disagree": 0}, "on_each_pair's_order": {"agree": 27, "disagree": 1}}, "HISS against HSE06": {"on_each_member's_sign": {"agree": 8, "disagree": 0}, "on_each_pair's_order": {"agree": 27, "disagree": 0, "too_close_to_tell": 1}, "mean_difference": -0.267, "mean_absolute_difference_as_percent_of_the_mean_size": 4.5, "mean_absolute_difference_in_changes_between_members_as_percent_of_their_mean_size": 9.4}, "r²SCAN against HSE06": {"on_each_member's_sign": {"agree": 8, "disagree": 0}, "on_each_pair's_order": {"agree": 27, "disagree": 1}, "mean_difference": 0.0788, "mean_absolute_difference_as_percent_of_the_mean_size": 3.9, "mean_absolute_difference_in_changes_between_members_as_percent_of_their_mean_size": 13.8}}}, {"quantity": "the energy that passivation takes up, in eV, with atoms exchanged with their elements and the Fermi level at mid-gap in monolayer WSe₂", "methods_and_checks": ["Plane-wave PAW DFT, with waves that fade out about a cutoff of 510 eV and end at 561, the one k-point (¼, ¼, ¼) and 0.01 eV of Gaussian smearing. The meta-GGA r²SCAN and the screened hybrid HSE06 each relaxed all the atoms, at a fixed lattice. In this stack r²SCAN has rVV10 and HSE06 has D3(BJ), and the others have no dispersion. In the model that corrects for periodic images, the sheet has its bulk crystal's permittivities over one layer's spacing, and a further 0.6 Å of vacuum, with smoothed edges, parts it from the insulator on each side. That width was fitted to the far atoms' potentials in 58 charged states of such stacks with glasses, and in five with h-BN. The learned potential PET-MAD proposed the forms. Each defect is in its lowest held charge, and a group such as OH is whole unless a note says otherwise. A layer's band edges are calculated apart, in the same functional on a k-mesh, and lined up by the potential at its inner atoms. They are the bulk material's, and lack a thin layer's confinement, though a monolayer's are those of the lone sheet. A crystal's have r²SCAN's shift from spin–orbit coupling, which nothing else has, and a glass's lie in the tails of its bands. Against 10 measured activation energies of H₂'s reaction with dangling bonds and of the H's loss, with zero-point terms, HSE06 was 0.35 eV off on average (16% of their size). That missed our marks, but beat predicting no change between like cases. The others' mean misses were: HISS 0.36 eV (17%), r²SCAN 0.39 eV (18%). At the Si and Ge of a channel, its barriers counted from H₂ in the gas were on average 0.33 eV too low (21%), and its energies to free an H atom 0.48 eV too high (18%). Some of the measured barriers count from H₂ dissolved in the oxide, which could move that first error by 0.1 eV (6%) either way. Those are all in Si, SiGe, SiC or SiO₂, and no other material's, passivant's or step's energy was checked. r²SCAN's anharmonic X–H stretches were on average 2.6% from 12 measured ones, some of them on free surfaces. That failed our check, as it did no better between like cases than predicting no change. Against 10 measured levels of dangling bonds at Si and SiC under SiO₂, HSE06 was 0.58 eV off on average (28% of the gap). That failed our check, as it did no better between like cases than predicting no change. On Si its +1/0 levels were on average 0.31 eV too low (28%), and its 0/−1 levels 0.13 eV too high (12%). On SiC those of a C adatom over a second-layer C, which may not be the measured centre, were 2.01 eV too high (62%). Against 46 measured levels of main-group defects in bulk crystals, placed in the middle of such stacks' channels, HSE06 gave a value for 43, and was 0.13 eV off on average (7% of the gap). That missed our marks, but beat predicting no change between like cases. Against 24 measured levels of transition metals placed likewise, HSE06 was 0.18 eV off on average (13% of the gap). That passed our check. Against 9 measured levels in insulators, which are less surely assigned, HSE06 gave a value for 7, and was 0.54 eV off on average (8% of the insulator's calculated gap), mostly too low. That missed our marks, but beat predicting no change between like cases. Against 36 measured valence offsets at insulators, HSE06 was 0.73 eV off on average (36% of their size), mostly too low. That missed our marks, but beat predicting no change between like cases. HSE06's isotropic hyperfine couplings were a median of 22% from 9 measured ones. That missed our marks, but beat predicting no change between like cases."], "members": [{"member": "2 F", "HSE06": -7.76, "HISS": -7.87, "r²SCAN": -8.23}, {"member": "2 H", "HSE06": -0.81, "HISS": -0.59, "r²SCAN": -0.56}, {"member": "Cl", "note": "At mid-gap HSE06 has the charge 0 when bare, and +1 with the passivant.", "HSE06": -2.59, "HISS": -2.05, "r²SCAN": -2.34}, {"member": "F", "note": "At mid-gap HSE06 has the charge 0 when bare, and −1 with the passivant. With the passivant: In HSE06 these atoms have left their sites in the clean stack, by up to 1.6 Å: in charge −1, −2 and −3, F211. The energies and levels of such a charge include that rearrangement.", "HSE06": -4.47, "HISS": -4.5, "r²SCAN": -4.7}, {"member": "H", "note": "In HSE06's charge +1 the passivant has left the vacancy's neighbours, and bonds only to O150. That charge's energies and levels are those of the open vacancy with the passivant beside it. With the passivant: In HSE06 these atoms have left their sites in the clean stack, by up to 1.6 Å: in charge −3, H211. The energies and levels of such a charge include that rearrangement. With the passivant: In charge +1 the atoms ended in different forms in HSE06 and r²SCAN, so part of their difference is one of structure.", "HSE06": -0.43, "HISS": -0.41, "r²SCAN": -0.28}, {"member": "N", "note": "At mid-gap HSE06 has the charge 0 when bare, and −1 with the passivant.", "HSE06": -2.25, "HISS": -2.07, "r²SCAN": -2.33}, {"member": "NH", "note": "In HSE06's charge +2 the group has come apart, as H212 has left it. In HSE06's charge +1 the group has come apart, as H212 has left it. In HSE06's charge −2 the group has come apart, as H212 has left it.", "HSE06": -3.25, "HISS": -3.03, "r²SCAN": -3.13}, {"member": "O", "HSE06": -4.5, "HISS": -4.48, "r²SCAN": -4.66}], "agreement": {"margin": 0.05, "all methods": {"on_each_member's_sign": {"agree": 8, "disagree": 0}, "on_each_pair's_order": {"agree": 26, "disagree": 0, "too_close_to_tell": 2}}, "HISS against HSE06": {"on_each_member's_sign": {"agree": 8, "disagree": 0}, "on_each_pair's_order": {"agree": 26, "disagree": 0, "too_close_to_tell": 2}, "mean_difference": 0.132, "mean_absolute_difference_as_percent_of_the_mean_size": 5.1, "mean_absolute_difference_in_changes_between_members_as_percent_of_their_mean_size": 8.5}, "r²SCAN against HSE06": {"on_each_member's_sign": {"agree": 8, "disagree": 0}, "on_each_pair's_order": {"agree": 26, "disagree": 0, "too_close_to_tell": 2}, "mean_difference": -0.0213, "mean_absolute_difference_as_percent_of_the_mean_size": 6.6, "mean_absolute_difference_in_changes_between_members_as_percent_of_their_mean_size": 11.1}}}, {"quantity": "the level 0/−1 with the passivant, in eV over the valence edge of monolayer WSe₂", "methods_and_checks": ["Plane-wave PAW DFT, with waves that fade out about a cutoff of 510 eV and end at 561, the one k-point (¼, ¼, ¼) and 0.01 eV of Gaussian smearing. The meta-GGA r²SCAN and the screened hybrid HSE06 each relaxed all the atoms, at a fixed lattice. In this stack r²SCAN has rVV10 and HSE06 has D3(BJ), and the others have no dispersion. In the model that corrects for periodic images, the sheet has its bulk crystal's permittivities over one layer's spacing, and a further 0.6 Å of vacuum, with smoothed edges, parts it from the insulator on each side. That width was fitted to the far atoms' potentials in 58 charged states of such stacks with glasses, and in five with h-BN. The learned potential PET-MAD proposed the forms. Each defect is in its lowest held charge, and a group such as OH is whole unless a note says otherwise. A layer's band edges are calculated apart, in the same functional on a k-mesh, and lined up by the potential at its inner atoms. They are the bulk material's, and lack a thin layer's confinement, though a monolayer's are those of the lone sheet. A crystal's have r²SCAN's shift from spin–orbit coupling, which nothing else has, and a glass's lie in the tails of its bands. Against 10 measured activation energies of H₂'s reaction with dangling bonds and of the H's loss, with zero-point terms, HSE06 was 0.35 eV off on average (16% of their size). That missed our marks, but beat predicting no change between like cases. The others' mean misses were: HISS 0.36 eV (17%), r²SCAN 0.39 eV (18%). At the Si and Ge of a channel, its barriers counted from H₂ in the gas were on average 0.33 eV too low (21%), and its energies to free an H atom 0.48 eV too high (18%). Some of the measured barriers count from H₂ dissolved in the oxide, which could move that first error by 0.1 eV (6%) either way. Those are all in Si, SiGe, SiC or SiO₂, and no other material's, passivant's or step's energy was checked. r²SCAN's anharmonic X–H stretches were on average 2.6% from 12 measured ones, some of them on free surfaces. That failed our check, as it did no better between like cases than predicting no change. Against 10 measured levels of dangling bonds at Si and SiC under SiO₂, HSE06 was 0.58 eV off on average (28% of the gap). That failed our check, as it did no better between like cases than predicting no change. On Si its +1/0 levels were on average 0.31 eV too low (28%), and its 0/−1 levels 0.13 eV too high (12%). On SiC those of a C adatom over a second-layer C, which may not be the measured centre, were 2.01 eV too high (62%). Against 46 measured levels of main-group defects in bulk crystals, placed in the middle of such stacks' channels, HSE06 gave a value for 43, and was 0.13 eV off on average (7% of the gap). That missed our marks, but beat predicting no change between like cases. Against 24 measured levels of transition metals placed likewise, HSE06 was 0.18 eV off on average (13% of the gap). That passed our check. Against 9 measured levels in insulators, which are less surely assigned, HSE06 gave a value for 7, and was 0.54 eV off on average (8% of the insulator's calculated gap), mostly too low. That missed our marks, but beat predicting no change between like cases. Against 36 measured valence offsets at insulators, HSE06 was 0.73 eV off on average (36% of their size), mostly too low. That missed our marks, but beat predicting no change between like cases. HSE06's isotropic hyperfine couplings were a median of 22% from 9 measured ones. That missed our marks, but beat predicting no change between like cases."], "members": [{"member": "2 F", "HSE06": 1.02, "HISS": 0.95, "TASK": 1.09, "r²SCAN": 0.94}, {"member": "2 H", "HSE06": 1.1, "HISS": 1.0, "TASK": 1.12, "r²SCAN": 0.98}, {"member": "Cl", "note": "In HSE06 these two charges are never the lowest together.", "HSE06": 0.86, "HISS": 0.99, "TASK": 1.02, "r²SCAN": 0.47}, {"member": "F", "note": "In HSE06 these two charges are never the lowest together. With the passivant: In HSE06 these atoms have left their sites in the clean stack, by up to 1.6 Å: in charge −1, −2 and −3, F211. The energies and levels of such a charge include that rearrangement.", "HSE06": -0.26, "HISS": -0.09, "TASK": -0.34, "r²SCAN": -0.5}, {"member": "H", "note": "In HSE06's charge +1 the passivant has left the vacancy's neighbours, and bonds only to O150. That charge's energies and levels are those of the open vacancy with the passivant beside it. With the passivant: In HSE06 these atoms have left their sites in the clean stack, by up to 1.6 Å: in charge −3, H211. The energies and levels of such a charge include that rearrangement. With the passivant: In charge +1 the atoms ended in different forms in HSE06 and r²SCAN, so part of their difference is one of structure.", "HSE06": 1.09, "HISS": 1.17, "TASK": 1.1, "r²SCAN": 0.88}, {"member": "N", "HSE06": 0.31, "HISS": 0.28, "TASK": 0.31, "r²SCAN": 0.19}, {"member": "NH", "note": "In HSE06 these two charges are never the lowest together. In HSE06's charge +2 the group has come apart, as H212 has left it. In HSE06's charge +1 the group has come apart, as H212 has left it. In HSE06's charge −2 the group has come apart, as H212 has left it.", "HSE06": 1.93, "HISS": 2.04, "TASK": 2.01, "r²SCAN": 1.58}], "agreement": {"margin": 0.05, "HISS against HSE06": {"on_each_member's_sign": {"agree": 7, "disagree": 0}, "on_each_pair's_order": {"agree": 17, "disagree": 0, "too_close_to_tell": 4}, "mean_difference": 0.0414, "mean_absolute_difference_as_percent_of_the_mean_size": 10.5, "mean_absolute_difference_in_changes_between_members_as_percent_of_their_mean_size": 16.1}, "TASK against HSE06": {"on_each_member's_sign": {"agree": 7, "disagree": 0}, "on_each_pair's_order": {"agree": 18, "disagree": 0, "too_close_to_tell": 3}, "mean_difference": 0.0371, "mean_absolute_difference_as_percent_of_the_mean_size": 6.4, "mean_absolute_difference_in_changes_between_members_as_percent_of_their_mean_size": 11.2}, "r²SCAN against HSE06": {"on_each_member's_sign": {"agree": 7, "disagree": 0}, "on_each_pair's_order": {"agree": 18, "disagree": 1, "too_close_to_tell": 2}, "mean_difference": -0.216, "mean_absolute_difference_as_percent_of_the_mean_size": 23.0, "mean_absolute_difference_in_changes_between_members_as_percent_of_their_mean_size": 18.0}}}, {"quantity": "the level −1/−2 with the passivant, in eV over the valence edge of monolayer WSe₂", "methods_and_checks": ["Plane-wave PAW DFT, with waves that fade out about a cutoff of 510 eV and end at 561, the one k-point (¼, ¼, ¼) and 0.01 eV of Gaussian smearing. The meta-GGA r²SCAN and the screened hybrid HSE06 each relaxed all the atoms, at a fixed lattice. In this stack r²SCAN has rVV10 and HSE06 has D3(BJ), and the others have no dispersion. In the model that corrects for periodic images, the sheet has its bulk crystal's permittivities over one layer's spacing, and a further 0.6 Å of vacuum, with smoothed edges, parts it from the insulator on each side. That width was fitted to the far atoms' potentials in 58 charged states of such stacks with glasses, and in five with h-BN. The learned potential PET-MAD proposed the forms. Each defect is in its lowest held charge, and a group such as OH is whole unless a note says otherwise. A layer's band edges are calculated apart, in the same functional on a k-mesh, and lined up by the potential at its inner atoms. They are the bulk material's, and lack a thin layer's confinement, though a monolayer's are those of the lone sheet. A crystal's have r²SCAN's shift from spin–orbit coupling, which nothing else has, and a glass's lie in the tails of its bands. Against 10 measured activation energies of H₂'s reaction with dangling bonds and of the H's loss, with zero-point terms, HSE06 was 0.35 eV off on average (16% of their size). That missed our marks, but beat predicting no change between like cases. The others' mean misses were: HISS 0.36 eV (17%), r²SCAN 0.39 eV (18%). At the Si and Ge of a channel, its barriers counted from H₂ in the gas were on average 0.33 eV too low (21%), and its energies to free an H atom 0.48 eV too high (18%). Some of the measured barriers count from H₂ dissolved in the oxide, which could move that first error by 0.1 eV (6%) either way. Those are all in Si, SiGe, SiC or SiO₂, and no other material's, passivant's or step's energy was checked. r²SCAN's anharmonic X–H stretches were on average 2.6% from 12 measured ones, some of them on free surfaces. That failed our check, as it did no better between like cases than predicting no change. Against 10 measured levels of dangling bonds at Si and SiC under SiO₂, HSE06 was 0.58 eV off on average (28% of the gap). That failed our check, as it did no better between like cases than predicting no change. On Si its +1/0 levels were on average 0.31 eV too low (28%), and its 0/−1 levels 0.13 eV too high (12%). On SiC those of a C adatom over a second-layer C, which may not be the measured centre, were 2.01 eV too high (62%). Against 46 measured levels of main-group defects in bulk crystals, placed in the middle of such stacks' channels, HSE06 gave a value for 43, and was 0.13 eV off on average (7% of the gap). That missed our marks, but beat predicting no change between like cases. Against 24 measured levels of transition metals placed likewise, HSE06 was 0.18 eV off on average (13% of the gap). That passed our check. Against 9 measured levels in insulators, which are less surely assigned, HSE06 gave a value for 7, and was 0.54 eV off on average (8% of the insulator's calculated gap), mostly too low. That missed our marks, but beat predicting no change between like cases. Against 36 measured valence offsets at insulators, HSE06 was 0.73 eV off on average (36% of their size), mostly too low. That missed our marks, but beat predicting no change between like cases. HSE06's isotropic hyperfine couplings were a median of 22% from 9 measured ones. That missed our marks, but beat predicting no change between like cases."], "members": [{"member": "2 F", "HSE06": 1.64, "HISS": 1.76, "TASK": 1.79, "r²SCAN": 1.46}, {"member": "2 H", "HSE06": 1.85, "HISS": 1.97, "TASK": 1.68, "r²SCAN": 1.42}, {"member": "Cl", "HSE06": 1.21, "HISS": 1.13, "TASK": 1.27, "r²SCAN": 1.06}, {"member": "F", "note": "With the passivant: In HSE06 these atoms have left their sites in the clean stack, by up to 1.6 Å: in charge −1, −2 and −3, F211. The energies and levels of such a charge include that rearrangement.", "HSE06": 1.24, "HISS": 1.17, "TASK": 1.3, "r²SCAN": 1.07}, {"member": "H", "note": "In HSE06's charge +1 the passivant has left the vacancy's neighbours, and bonds only to O150. That charge's energies and levels are those of the open vacancy with the passivant beside it. With the passivant: In HSE06 these atoms have left their sites in the clean stack, by up to 1.6 Å: in charge −3, H211. The energies and levels of such a charge include that rearrangement. With the passivant: In charge +1 the atoms ended in different forms in HSE06 and r²SCAN, so part of their difference is one of structure.", "HSE06": 1.73, "HISS": 1.65, "TASK": 1.82, "r²SCAN": 1.58}, {"member": "NH", "note": "In HSE06 these two charges are never the lowest together. In HSE06's charge +2 the group has come apart, as H212 has left it. In HSE06's charge +1 the group has come apart, as H212 has left it. In HSE06's charge −2 the group has come apart, as H212 has left it.", "HSE06": 1.5, "HISS": 1.55, "TASK": 1.28, "r²SCAN": 1.22}], "agreement": {"margin": 0.05, "HISS against HSE06": {"on_each_member's_sign": {"agree": 6, "disagree": 0}, "on_each_pair's_order": {"agree": 13, "disagree": 1, "too_close_to_tell": 1}, "mean_difference": 0.01, "mean_absolute_difference_as_percent_of_the_mean_size": 5.7, "mean_absolute_difference_in_changes_between_members_as_percent_of_their_mean_size": 35.8}, "TASK against HSE06": {"on_each_member's_sign": {"agree": 6, "disagree": 0}, "on_each_pair's_order": {"agree": 9, "disagree": 2, "too_close_to_tell": 4}, "mean_difference": -0.005, "mean_absolute_difference_as_percent_of_the_mean_size": 8.2, "mean_absolute_difference_in_changes_between_members_as_percent_of_their_mean_size": 54.7}, "r²SCAN against HSE06": {"on_each_member's_sign": {"agree": 6, "disagree": 0}, "on_each_pair's_order": {"agree": 12, "disagree": 1, "too_close_to_tell": 2}, "mean_difference": -0.227, "mean_absolute_difference_as_percent_of_the_mean_size": 14.8, "mean_absolute_difference_in_changes_between_members_as_percent_of_their_mean_size": 37.4}}}, {"quantity": "the level −2/−3 with the passivant, in eV over the valence edge of monolayer WSe₂", "methods_and_checks": ["Plane-wave PAW DFT, with waves that fade out about a cutoff of 510 eV and end at 561, the one k-point (¼, ¼, ¼) and 0.01 eV of Gaussian smearing. The meta-GGA r²SCAN and the screened hybrid HSE06 each relaxed all the atoms, at a fixed lattice. In this stack r²SCAN has rVV10 and HSE06 has D3(BJ), and the others have no dispersion. In the model that corrects for periodic images, the sheet has its bulk crystal's permittivities over one layer's spacing, and a further 0.6 Å of vacuum, with smoothed edges, parts it from the insulator on each side. That width was fitted to the far atoms' potentials in 58 charged states of such stacks with glasses, and in five with h-BN. The learned potential PET-MAD proposed the forms. Each defect is in its lowest held charge, and a group such as OH is whole unless a note says otherwise. A layer's band edges are calculated apart, in the same functional on a k-mesh, and lined up by the potential at its inner atoms. They are the bulk material's, and lack a thin layer's confinement, though a monolayer's are those of the lone sheet. A crystal's have r²SCAN's shift from spin–orbit coupling, which nothing else has, and a glass's lie in the tails of its bands. Against 10 measured activation energies of H₂'s reaction with dangling bonds and of the H's loss, with zero-point terms, HSE06 was 0.35 eV off on average (16% of their size). That missed our marks, but beat predicting no change between like cases. The others' mean misses were: HISS 0.36 eV (17%), r²SCAN 0.39 eV (18%). At the Si and Ge of a channel, its barriers counted from H₂ in the gas were on average 0.33 eV too low (21%), and its energies to free an H atom 0.48 eV too high (18%). Some of the measured barriers count from H₂ dissolved in the oxide, which could move that first error by 0.1 eV (6%) either way. Those are all in Si, SiGe, SiC or SiO₂, and no other material's, passivant's or step's energy was checked. r²SCAN's anharmonic X–H stretches were on average 2.6% from 12 measured ones, some of them on free surfaces. That failed our check, as it did no better between like cases than predicting no change. Against 10 measured levels of dangling bonds at Si and SiC under SiO₂, HSE06 was 0.58 eV off on average (28% of the gap). That failed our check, as it did no better between like cases than predicting no change. On Si its +1/0 levels were on average 0.31 eV too low (28%), and its 0/−1 levels 0.13 eV too high (12%). On SiC those of a C adatom over a second-layer C, which may not be the measured centre, were 2.01 eV too high (62%). Against 46 measured levels of main-group defects in bulk crystals, placed in the middle of such stacks' channels, HSE06 gave a value for 43, and was 0.13 eV off on average (7% of the gap). That missed our marks, but beat predicting no change between like cases. Against 24 measured levels of transition metals placed likewise, HSE06 was 0.18 eV off on average (13% of the gap). That passed our check. Against 9 measured levels in insulators, which are less surely assigned, HSE06 gave a value for 7, and was 0.54 eV off on average (8% of the insulator's calculated gap), mostly too low. That missed our marks, but beat predicting no change between like cases. Against 36 measured valence offsets at insulators, HSE06 was 0.73 eV off on average (36% of their size), mostly too low. That missed our marks, but beat predicting no change between like cases. HSE06's isotropic hyperfine couplings were a median of 22% from 9 measured ones. That missed our marks, but beat predicting no change between like cases."], "members": [{"member": "2 F", "HSE06": 1.95, "HISS": 1.97, "TASK": 1.93, "r²SCAN": 1.67}, {"member": "2 H", "HSE06": 1.92, "HISS": 1.85, "TASK": 1.95, "r²SCAN": 1.79}, {"member": "Cl", "HSE06": 1.77, "HISS": 1.83, "TASK": 1.83, "r²SCAN": 1.54}, {"member": "F", "note": "With the passivant: In HSE06 these atoms have left their sites in the clean stack, by up to 1.6 Å: in charge −1, −2 and −3, F211. The energies and levels of such a charge include that rearrangement.", "HSE06": 1.75, "HISS": 1.81, "TASK": 1.8, "r²SCAN": 1.54}, {"member": "H", "note": "In HSE06's charge +1 the passivant has left the vacancy's neighbours, and bonds only to O150. That charge's energies and levels are those of the open vacancy with the passivant beside it. With the passivant: In HSE06 these atoms have left their sites in the clean stack, by up to 1.6 Å: in charge −3, H211. The energies and levels of such a charge include that rearrangement. With the passivant: In charge +1 the atoms ended in different forms in HSE06 and r²SCAN, so part of their difference is one of structure.", "HSE06": 1.94, "HISS": 2.05, "TASK": 1.79}]}, {"quantity": "the level −3/−4 with the passivant, in eV over the valence edge of monolayer WSe₂", "methods_and_checks": ["Plane-wave PAW DFT, with waves that fade out about a cutoff of 510 eV and end at 561, the one k-point (¼, ¼, ¼) and 0.01 eV of Gaussian smearing. The meta-GGA r²SCAN and the screened hybrid HSE06 each relaxed all the atoms, at a fixed lattice. In this stack r²SCAN has rVV10 and HSE06 has D3(BJ), and the others have no dispersion. In the model that corrects for periodic images, the sheet has its bulk crystal's permittivities over one layer's spacing, and a further 0.6 Å of vacuum, with smoothed edges, parts it from the insulator on each side. That width was fitted to the far atoms' potentials in 58 charged states of such stacks with glasses, and in five with h-BN. The learned potential PET-MAD proposed the forms. Each defect is in its lowest held charge, and a group such as OH is whole unless a note says otherwise. A layer's band edges are calculated apart, in the same functional on a k-mesh, and lined up by the potential at its inner atoms. They are the bulk material's, and lack a thin layer's confinement, though a monolayer's are those of the lone sheet. A crystal's have r²SCAN's shift from spin–orbit coupling, which nothing else has, and a glass's lie in the tails of its bands. Against 10 measured activation energies of H₂'s reaction with dangling bonds and of the H's loss, with zero-point terms, HSE06 was 0.35 eV off on average (16% of their size). That missed our marks, but beat predicting no change between like cases. The others' mean misses were: HISS 0.36 eV (17%), r²SCAN 0.39 eV (18%). At the Si and Ge of a channel, its barriers counted from H₂ in the gas were on average 0.33 eV too low (21%), and its energies to free an H atom 0.48 eV too high (18%). Some of the measured barriers count from H₂ dissolved in the oxide, which could move that first error by 0.1 eV (6%) either way. Those are all in Si, SiGe, SiC or SiO₂, and no other material's, passivant's or step's energy was checked. r²SCAN's anharmonic X–H stretches were on average 2.6% from 12 measured ones, some of them on free surfaces. That failed our check, as it did no better between like cases than predicting no change. Against 10 measured levels of dangling bonds at Si and SiC under SiO₂, HSE06 was 0.58 eV off on average (28% of the gap). That failed our check, as it did no better between like cases than predicting no change. On Si its +1/0 levels were on average 0.31 eV too low (28%), and its 0/−1 levels 0.13 eV too high (12%). On SiC those of a C adatom over a second-layer C, which may not be the measured centre, were 2.01 eV too high (62%). Against 46 measured levels of main-group defects in bulk crystals, placed in the middle of such stacks' channels, HSE06 gave a value for 43, and was 0.13 eV off on average (7% of the gap). That missed our marks, but beat predicting no change between like cases. Against 24 measured levels of transition metals placed likewise, HSE06 was 0.18 eV off on average (13% of the gap). That passed our check. Against 9 measured levels in insulators, which are less surely assigned, HSE06 gave a value for 7, and was 0.54 eV off on average (8% of the insulator's calculated gap), mostly too low. That missed our marks, but beat predicting no change between like cases. Against 36 measured valence offsets at insulators, HSE06 was 0.73 eV off on average (36% of their size), mostly too low. That missed our marks, but beat predicting no change between like cases. HSE06's isotropic hyperfine couplings were a median of 22% from 9 measured ones. That missed our marks, but beat predicting no change between like cases."], "members": [{"member": "2 F", "HSE06": 2.09, "HISS": 2.13, "TASK": 2.15, "r²SCAN": 1.85}, {"member": "2 H", "HSE06": 2.44, "HISS": 2.57, "TASK": 2.57, "r²SCAN": 2.22}], "agreement": {"margin": 0.05, "HISS against HSE06": {"on_each_member's_sign": {"agree": 2, "disagree": 0}, "on_each_pair's_order": {"agree": 1, "disagree": 0}, "mean_difference": 0.085, "mean_absolute_difference_as_percent_of_the_mean_size": 3.8, "mean_absolute_difference_in_changes_between_members_as_percent_of_their_mean_size": 25.7}, "TASK against HSE06": {"on_each_member's_sign": {"agree": 2, "disagree": 0}, "on_each_pair's_order": {"agree": 1, "disagree": 0}, "mean_difference": 0.095, "mean_absolute_difference_as_percent_of_the_mean_size": 4.2, "mean_absolute_difference_in_changes_between_members_as_percent_of_their_mean_size": 20.0}, "r²SCAN against HSE06": {"on_each_member's_sign": {"agree": 2, "disagree": 0}, "on_each_pair's_order": {"agree": 1, "disagree": 0}, "mean_difference": -0.23, "mean_absolute_difference_as_percent_of_the_mean_size": 10.2, "mean_absolute_difference_in_changes_between_members_as_percent_of_their_mean_size": 5.7}}}, {"quantity": "the level +2/+1 with the passivant, in eV over the valence edge of monolayer WSe₂", "methods_and_checks": ["Plane-wave PAW DFT, with waves that fade out about a cutoff of 510 eV and end at 561, the one k-point (¼, ¼, ¼) and 0.01 eV of Gaussian smearing. The meta-GGA r²SCAN and the screened hybrid HSE06 each relaxed all the atoms, at a fixed lattice. In this stack r²SCAN has rVV10 and HSE06 has D3(BJ), and the others have no dispersion. In the model that corrects for periodic images, the sheet has its bulk crystal's permittivities over one layer's spacing, and a further 0.6 Å of vacuum, with smoothed edges, parts it from the insulator on each side. That width was fitted to the far atoms' potentials in 58 charged states of such stacks with glasses, and in five with h-BN. The learned potential PET-MAD proposed the forms. Each defect is in its lowest held charge, and a group such as OH is whole unless a note says otherwise. A layer's band edges are calculated apart, in the same functional on a k-mesh, and lined up by the potential at its inner atoms. They are the bulk material's, and lack a thin layer's confinement, though a monolayer's are those of the lone sheet. A crystal's have r²SCAN's shift from spin–orbit coupling, which nothing else has, and a glass's lie in the tails of its bands. Against 10 measured activation energies of H₂'s reaction with dangling bonds and of the H's loss, with zero-point terms, HSE06 was 0.35 eV off on average (16% of their size). That missed our marks, but beat predicting no change between like cases. The others' mean misses were: HISS 0.36 eV (17%), r²SCAN 0.39 eV (18%). At the Si and Ge of a channel, its barriers counted from H₂ in the gas were on average 0.33 eV too low (21%), and its energies to free an H atom 0.48 eV too high (18%). Some of the measured barriers count from H₂ dissolved in the oxide, which could move that first error by 0.1 eV (6%) either way. Those are all in Si, SiGe, SiC or SiO₂, and no other material's, passivant's or step's energy was checked. r²SCAN's anharmonic X–H stretches were on average 2.6% from 12 measured ones, some of them on free surfaces. That failed our check, as it did no better between like cases than predicting no change. Against 10 measured levels of dangling bonds at Si and SiC under SiO₂, HSE06 was 0.58 eV off on average (28% of the gap). That failed our check, as it did no better between like cases than predicting no change. On Si its +1/0 levels were on average 0.31 eV too low (28%), and its 0/−1 levels 0.13 eV too high (12%). On SiC those of a C adatom over a second-layer C, which may not be the measured centre, were 2.01 eV too high (62%). Against 46 measured levels of main-group defects in bulk crystals, placed in the middle of such stacks' channels, HSE06 gave a value for 43, and was 0.13 eV off on average (7% of the gap). That missed our marks, but beat predicting no change between like cases. Against 24 measured levels of transition metals placed likewise, HSE06 was 0.18 eV off on average (13% of the gap). That passed our check. Against 9 measured levels in insulators, which are less surely assigned, HSE06 gave a value for 7, and was 0.54 eV off on average (8% of the insulator's calculated gap), mostly too low. That missed our marks, but beat predicting no change between like cases. Against 36 measured valence offsets at insulators, HSE06 was 0.73 eV off on average (36% of their size), mostly too low. That missed our marks, but beat predicting no change between like cases. HSE06's isotropic hyperfine couplings were a median of 22% from 9 measured ones. That missed our marks, but beat predicting no change between like cases."], "members": [{"member": "2 H", "HSE06": 0.32, "HISS": 0.23, "TASK": 0.32, "r²SCAN": 0.21}, {"member": "NH", "note": "In HSE06's charge +2 the group has come apart, as H212 has left it. In HSE06's charge +1 the group has come apart, as H212 has left it. In HSE06's charge −2 the group has come apart, as H212 has left it.", "HSE06": -0.19, "HISS": -0.27, "TASK": -0.17}], "agreement": {"margin": 0.05, "HISS against HSE06": {"on_each_member's_sign": {"agree": 2, "disagree": 0}, "on_each_pair's_order": {"agree": 1, "disagree": 0}, "mean_difference": -0.085, "mean_absolute_difference_as_percent_of_the_mean_size": 33.3, "mean_absolute_difference_in_changes_between_members_as_percent_of_their_mean_size": 2.0}, "TASK against HSE06": {"on_each_member's_sign": {"agree": 2, "disagree": 0}, "on_each_pair's_order": {"agree": 1, "disagree": 0}, "mean_difference": 0.01, "mean_absolute_difference_as_percent_of_the_mean_size": 3.9, "mean_absolute_difference_in_changes_between_members_as_percent_of_their_mean_size": 3.9}}}, {"quantity": "the level +1/0 with the passivant, in eV over the valence edge of monolayer WSe₂", "methods_and_checks": ["Plane-wave PAW DFT, with waves that fade out about a cutoff of 510 eV and end at 561, the one k-point (¼, ¼, ¼) and 0.01 eV of Gaussian smearing. The meta-GGA r²SCAN and the screened hybrid HSE06 each relaxed all the atoms, at a fixed lattice. In this stack r²SCAN has rVV10 and HSE06 has D3(BJ), and the others have no dispersion. In the model that corrects for periodic images, the sheet has its bulk crystal's permittivities over one layer's spacing, and a further 0.6 Å of vacuum, with smoothed edges, parts it from the insulator on each side. That width was fitted to the far atoms' potentials in 58 charged states of such stacks with glasses, and in five with h-BN. The learned potential PET-MAD proposed the forms. Each defect is in its lowest held charge, and a group such as OH is whole unless a note says otherwise. A layer's band edges are calculated apart, in the same functional on a k-mesh, and lined up by the potential at its inner atoms. They are the bulk material's, and lack a thin layer's confinement, though a monolayer's are those of the lone sheet. A crystal's have r²SCAN's shift from spin–orbit coupling, which nothing else has, and a glass's lie in the tails of its bands. Against 10 measured activation energies of H₂'s reaction with dangling bonds and of the H's loss, with zero-point terms, HSE06 was 0.35 eV off on average (16% of their size). That missed our marks, but beat predicting no change between like cases. The others' mean misses were: HISS 0.36 eV (17%), r²SCAN 0.39 eV (18%). At the Si and Ge of a channel, its barriers counted from H₂ in the gas were on average 0.33 eV too low (21%), and its energies to free an H atom 0.48 eV too high (18%). Some of the measured barriers count from H₂ dissolved in the oxide, which could move that first error by 0.1 eV (6%) either way. Those are all in Si, SiGe, SiC or SiO₂, and no other material's, passivant's or step's energy was checked. r²SCAN's anharmonic X–H stretches were on average 2.6% from 12 measured ones, some of them on free surfaces. That failed our check, as it did no better between like cases than predicting no change. Against 10 measured levels of dangling bonds at Si and SiC under SiO₂, HSE06 was 0.58 eV off on average (28% of the gap). That failed our check, as it did no better between like cases than predicting no change. On Si its +1/0 levels were on average 0.31 eV too low (28%), and its 0/−1 levels 0.13 eV too high (12%). On SiC those of a C adatom over a second-layer C, which may not be the measured centre, were 2.01 eV too high (62%). Against 46 measured levels of main-group defects in bulk crystals, placed in the middle of such stacks' channels, HSE06 gave a value for 43, and was 0.13 eV off on average (7% of the gap). That missed our marks, but beat predicting no change between like cases. Against 24 measured levels of transition metals placed likewise, HSE06 was 0.18 eV off on average (13% of the gap). That passed our check. Against 9 measured levels in insulators, which are less surely assigned, HSE06 gave a value for 7, and was 0.54 eV off on average (8% of the insulator's calculated gap), mostly too low. That missed our marks, but beat predicting no change between like cases. Against 36 measured valence offsets at insulators, HSE06 was 0.73 eV off on average (36% of their size), mostly too low. That missed our marks, but beat predicting no change between like cases. HSE06's isotropic hyperfine couplings were a median of 22% from 9 measured ones. That missed our marks, but beat predicting no change between like cases."], "members": [{"member": "2 H", "HSE06": 0.61, "HISS": 0.83, "TASK": 0.33, "r²SCAN": 0.32}, {"member": "Cl", "note": "In HSE06 these two charges are never the lowest together.", "HSE06": 1.24, "HISS": 1.15, "TASK": 1.12, "r²SCAN": 1.05}, {"member": "F", "note": "In HSE06 these two charges are never the lowest together. With the passivant: In HSE06 these atoms have left their sites in the clean stack, by up to 1.6 Å: in charge −1, −2 and −3, F211. The energies and levels of such a charge include that rearrangement.", "HSE06": 0.8, "HISS": 0.73, "TASK": 0.88, "r²SCAN": 0.72}, {"member": "H", "note": "In HSE06's charge +1 the passivant has left the vacancy's neighbours, and bonds only to O150. That charge's energies and levels are those of the open vacancy with the passivant beside it. With the passivant: In HSE06 these atoms have left their sites in the clean stack, by up to 1.6 Å: in charge −3, H211. The energies and levels of such a charge include that rearrangement. With the passivant: In charge +1 the atoms ended in different forms in HSE06 and r²SCAN, so part of their difference is one of structure.", "HSE06": 0.59, "HISS": 0.61, "TASK": 0.19, "r²SCAN": 0.36}, {"member": "N", "HSE06": -0.15, "HISS": -0.23, "TASK": -0.1}, {"member": "NH", "note": "In HSE06's charge +2 the group has come apart, as H212 has left it. In HSE06's charge +1 the group has come apart, as H212 has left it. In HSE06's charge −2 the group has come apart, as H212 has left it.", "HSE06": -0.05, "HISS": -0.02, "TASK": -0.12, "r²SCAN": -0.21}], "agreement": {"margin": 0.05, "HISS against HSE06": {"on_each_member's_sign": {"agree": 5, "disagree": 0, "too_close_to_tell": 1}, "on_each_pair's_order": {"agree": 13, "disagree": 1, "too_close_to_tell": 1}, "mean_difference": 0.005, "mean_absolute_difference_as_percent_of_the_mean_size": 14.8, "mean_absolute_difference_in_changes_between_members_as_percent_of_their_mean_size": 20.7}, "TASK against HSE06": {"on_each_member's_sign": {"agree": 5, "disagree": 0, "too_close_to_tell": 1}, "on_each_pair's_order": {"agree": 13, "disagree": 0, "too_close_to_tell": 2}, "mean_difference": -0.123, "mean_absolute_difference_as_percent_of_the_mean_size": 29.1, "mean_absolute_difference_in_changes_between_members_as_percent_of_their_mean_size": 36.1}, "r²SCAN against HSE06": {"on_each_member's_sign": {"agree": 4, "disagree": 0, "too_close_to_tell": 1}, "on_each_pair's_order": {"agree": 9, "disagree": 0, "too_close_to_tell": 1}, "mean_difference": -0.19, "mean_absolute_difference_as_percent_of_the_mean_size": 28.9, "mean_absolute_difference_in_changes_between_members_as_percent_of_their_mean_size": 17.6}}}, {"quantity": "the level +1/−1 with the passivant, in eV over the valence edge of monolayer WSe₂", "methods_and_checks": ["Plane-wave PAW DFT, with waves that fade out about a cutoff of 510 eV and end at 561, the one k-point (¼, ¼, ¼) and 0.01 eV of Gaussian smearing. The meta-GGA r²SCAN and the screened hybrid HSE06 each relaxed all the atoms, at a fixed lattice. In this stack r²SCAN has rVV10 and HSE06 has D3(BJ), and the others have no dispersion. In the model that corrects for periodic images, the sheet has its bulk crystal's permittivities over one layer's spacing, and a further 0.6 Å of vacuum, with smoothed edges, parts it from the insulator on each side. That width was fitted to the far atoms' potentials in 58 charged states of such stacks with glasses, and in five with h-BN. The learned potential PET-MAD proposed the forms. Each defect is in its lowest held charge, and a group such as OH is whole unless a note says otherwise. A layer's band edges are calculated apart, in the same functional on a k-mesh, and lined up by the potential at its inner atoms. They are the bulk material's, and lack a thin layer's confinement, though a monolayer's are those of the lone sheet. A crystal's have r²SCAN's shift from spin–orbit coupling, which nothing else has, and a glass's lie in the tails of its bands. Against 10 measured activation energies of H₂'s reaction with dangling bonds and of the H's loss, with zero-point terms, HSE06 was 0.35 eV off on average (16% of their size). That missed our marks, but beat predicting no change between like cases. The others' mean misses were: HISS 0.36 eV (17%), r²SCAN 0.39 eV (18%). At the Si and Ge of a channel, its barriers counted from H₂ in the gas were on average 0.33 eV too low (21%), and its energies to free an H atom 0.48 eV too high (18%). Some of the measured barriers count from H₂ dissolved in the oxide, which could move that first error by 0.1 eV (6%) either way. Those are all in Si, SiGe, SiC or SiO₂, and no other material's, passivant's or step's energy was checked. r²SCAN's anharmonic X–H stretches were on average 2.6% from 12 measured ones, some of them on free surfaces. That failed our check, as it did no better between like cases than predicting no change. Against 10 measured levels of dangling bonds at Si and SiC under SiO₂, HSE06 was 0.58 eV off on average (28% of the gap). That failed our check, as it did no better between like cases than predicting no change. On Si its +1/0 levels were on average 0.31 eV too low (28%), and its 0/−1 levels 0.13 eV too high (12%). On SiC those of a C adatom over a second-layer C, which may not be the measured centre, were 2.01 eV too high (62%). Against 46 measured levels of main-group defects in bulk crystals, placed in the middle of such stacks' channels, HSE06 gave a value for 43, and was 0.13 eV off on average (7% of the gap). That missed our marks, but beat predicting no change between like cases. Against 24 measured levels of transition metals placed likewise, HSE06 was 0.18 eV off on average (13% of the gap). That passed our check. Against 9 measured levels in insulators, which are less surely assigned, HSE06 gave a value for 7, and was 0.54 eV off on average (8% of the insulator's calculated gap), mostly too low. That missed our marks, but beat predicting no change between like cases. Against 36 measured valence offsets at insulators, HSE06 was 0.73 eV off on average (36% of their size), mostly too low. That missed our marks, but beat predicting no change between like cases. HSE06's isotropic hyperfine couplings were a median of 22% from 9 measured ones. That missed our marks, but beat predicting no change between like cases."], "members": [{"member": "Cl", "HSE06": 1.05, "HISS": 1.07, "TASK": 1.07, "r²SCAN": 0.76}, {"member": "F", "note": "With the passivant: In HSE06 these atoms have left their sites in the clean stack, by up to 1.6 Å: in charge −1, −2 and −3, F211. The energies and levels of such a charge include that rearrangement.", "HSE06": 0.27, "HISS": 0.32, "TASK": 0.27, "r²SCAN": 0.11}], "agreement": {"margin": 0.05, "HISS against HSE06": {"on_each_member's_sign": {"agree": 2, "disagree": 0}, "on_each_pair's_order": {"agree": 1, "disagree": 0}, "mean_difference": 0.035, "mean_absolute_difference_as_percent_of_the_mean_size": 5.3, "mean_absolute_difference_in_changes_between_members_as_percent_of_their_mean_size": 3.8}, "TASK against HSE06": {"on_each_member's_sign": {"agree": 2, "disagree": 0}, "on_each_pair's_order": {"agree": 1, "disagree": 0}, "mean_difference": 0.01, "mean_absolute_difference_as_percent_of_the_mean_size": 1.5, "mean_absolute_difference_in_changes_between_members_as_percent_of_their_mean_size": 2.6}, "r²SCAN against HSE06": {"on_each_member's_sign": {"agree": 2, "disagree": 0}, "on_each_pair's_order": {"agree": 1, "disagree": 0}, "mean_difference": -0.225, "mean_absolute_difference_as_percent_of_the_mean_size": 34.1, "mean_absolute_difference_in_changes_between_members_as_percent_of_their_mean_size": 16.7}}}, {"quantity": "the level 0/−2 with the passivant, in eV over the valence edge of monolayer WSe₂", "methods_and_checks": ["Plane-wave PAW DFT, with waves that fade out about a cutoff of 510 eV and end at 561, the one k-point (¼, ¼, ¼) and 0.01 eV of Gaussian smearing. The meta-GGA r²SCAN and the screened hybrid HSE06 each relaxed all the atoms, at a fixed lattice. In this stack r²SCAN has rVV10 and HSE06 has D3(BJ), and the others have no dispersion. In the model that corrects for periodic images, the sheet has its bulk crystal's permittivities over one layer's spacing, and a further 0.6 Å of vacuum, with smoothed edges, parts it from the insulator on each side. That width was fitted to the far atoms' potentials in 58 charged states of such stacks with glasses, and in five with h-BN. The learned potential PET-MAD proposed the forms. Each defect is in its lowest held charge, and a group such as OH is whole unless a note says otherwise. A layer's band edges are calculated apart, in the same functional on a k-mesh, and lined up by the potential at its inner atoms. They are the bulk material's, and lack a thin layer's confinement, though a monolayer's are those of the lone sheet. A crystal's have r²SCAN's shift from spin–orbit coupling, which nothing else has, and a glass's lie in the tails of its bands. Against 10 measured activation energies of H₂'s reaction with dangling bonds and of the H's loss, with zero-point terms, HSE06 was 0.35 eV off on average (16% of their size). That missed our marks, but beat predicting no change between like cases. The others' mean misses were: HISS 0.36 eV (17%), r²SCAN 0.39 eV (18%). At the Si and Ge of a channel, its barriers counted from H₂ in the gas were on average 0.33 eV too low (21%), and its energies to free an H atom 0.48 eV too high (18%). Some of the measured barriers count from H₂ dissolved in the oxide, which could move that first error by 0.1 eV (6%) either way. Those are all in Si, SiGe, SiC or SiO₂, and no other material's, passivant's or step's energy was checked. r²SCAN's anharmonic X–H stretches were on average 2.6% from 12 measured ones, some of them on free surfaces. That failed our check, as it did no better between like cases than predicting no change. Against 10 measured levels of dangling bonds at Si and SiC under SiO₂, HSE06 was 0.58 eV off on average (28% of the gap). That failed our check, as it did no better between like cases than predicting no change. On Si its +1/0 levels were on average 0.31 eV too low (28%), and its 0/−1 levels 0.13 eV too high (12%). On SiC those of a C adatom over a second-layer C, which may not be the measured centre, were 2.01 eV too high (62%). Against 46 measured levels of main-group defects in bulk crystals, placed in the middle of such stacks' channels, HSE06 gave a value for 43, and was 0.13 eV off on average (7% of the gap). That missed our marks, but beat predicting no change between like cases. Against 24 measured levels of transition metals placed likewise, HSE06 was 0.18 eV off on average (13% of the gap). That passed our check. Against 9 measured levels in insulators, which are less surely assigned, HSE06 gave a value for 7, and was 0.54 eV off on average (8% of the insulator's calculated gap), mostly too low. That missed our marks, but beat predicting no change between like cases. Against 36 measured valence offsets at insulators, HSE06 was 0.73 eV off on average (36% of their size), mostly too low. That missed our marks, but beat predicting no change between like cases. HSE06's isotropic hyperfine couplings were a median of 22% from 9 measured ones. That missed our marks, but beat predicting no change between like cases."], "members": [{"member": "NH", "note": "In HSE06's charge +2 the group has come apart, as H212 has left it. In HSE06's charge +1 the group has come apart, as H212 has left it. In HSE06's charge −2 the group has come apart, as H212 has left it.", "HSE06": 1.71, "HISS": 1.79, "TASK": 1.64, "r²SCAN": 1.4}, {"member": "O", "HSE06": 2.02, "HISS": 2.06, "TASK": 1.99, "r²SCAN": 1.75}], "agreement": {"margin": 0.05, "HISS against HSE06": {"on_each_member's_sign": {"agree": 2, "disagree": 0}, "on_each_pair's_order": {"agree": 1, "disagree": 0}, "mean_difference": 0.06, "mean_absolute_difference_as_percent_of_the_mean_size": 3.2, "mean_absolute_difference_in_changes_between_members_as_percent_of_their_mean_size": 12.9}, "TASK against HSE06": {"on_each_member's_sign": {"agree": 2, "disagree": 0}, "on_each_pair's_order": {"agree": 1, "disagree": 0}, "mean_difference": -0.05, "mean_absolute_difference_as_percent_of_the_mean_size": 2.7, "mean_absolute_difference_in_changes_between_members_as_percent_of_their_mean_size": 12.9}, "r²SCAN against HSE06": {"on_each_member's_sign": {"agree": 2, "disagree": 0}, "on_each_pair's_order": {"agree": 1, "disagree": 0}, "mean_difference": -0.29, "mean_absolute_difference_as_percent_of_the_mean_size": 15.5, "mean_absolute_difference_in_changes_between_members_as_percent_of_their_mean_size": 12.9}}}]}